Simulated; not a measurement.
{"formula": "LiTlUBr6", "space_group": "P-31c", "property": "magnetic ground state among collinear orders", "method": {"name": "r²SCAN+U (U = 1 eV on uranium)", "program": "dft", "known_error": "On oxides and halides of Ce and uranium we have tested it on only two measured magnets, which are too few to give its error."}, "notes": ["The moments are spins alone, and a site's is that within a sphere whose radius is about 0.4 of its atom's shortest bond.", "The values with spin–orbit coupling rest on a further run, with no atom moved and the spins started along c. All the others leave it out. A small change in an actinide's spin doesn't show that the coupling matters little.", "The moments on uranium are the spins alone, without the orbital moment, which opposes the spin and is usually as large or larger. The real moments on uranium, and their order, may be quite different, or they may vanish.", "In our tests on UO₂, CeO₂ and CeF₃, the gap in r²SCAN+U was about 1 to 3 eV too narrow (against the measured gaps in Chen and Kaltsoyannis, J. Phys. Chem. C 126, 11426, 2022; Lukens et al., Chemical Science, 2023; and Itoh et al., Journal of Luminescence, 2009).", "With spin–orbit coupling a gap in r²SCAN+U is usually too narrow, so it needn't be nearer the real one than the gap without."], "caution": "Some of these results are doubtful; see the notes after them.", "structure": {"cell": {"a": 7.151, "c": 14.525}, "sites": [["Li", "2c", "1/3", "2/3", 0.25], ["Tl", "2b", 0, 0, 0], ["U", "2d", "2/3", "1/3", 0.25], ["Br", "12i", -0.002, 0.3668, 0.6388]], "relaxed_in": "r²SCAN+U (U = 1 eV on uranium)", "starting_structure": "a calculated one from the Alexandria database"}, "values": {"magnetic_order": "ferromagnetic", "kind_of_order_is_decided_in_this_method": false, "net_moment_μB_per_formula_unit": 2.0, "magnetisation_T": 0.072, "site_moments_μB": {"U": 1.97}, "with_spin_orbit": {"sizes_of_spin_moments_μB": {"U": 1.85}, "net_spin_moment_μB_per_formula_unit": 1.9}, "without_it_on_the_same_k_points": {"sizes_of_spin_moments_μB": {"U": 1.97}, "net_spin_moment_μB_per_formula_unit": 2.0}, "list_of_orders": [{"order": "parallel spins", "energy_meV_per_magnetic_atom": 0}, {"order": "spins opposed in none of the U–U pairs at 7.15 Å and half at 8.35 Å", "energy_meV_per_magnetic_atom": 0.0}, {"order": "spins opposed in none of the U–U pairs at 7.15 Å and all at 8.35 Å", "energy_meV_per_magnetic_atom": 0.0}, {"order": "spins opposed in 2/3 of the U–U pairs at 7.15 Å and 2/3 at 8.35 Å", "energy_meV_per_magnetic_atom": 0.2}]}, "ground_state": {"method": "r²SCAN+U", "program": "dft", "energy_above_hull_meV_per_atom": 16}, "notes_on_the_results": {"notes": ["By their coarse meshes of k-points, the list's energies can be several meV off.", "The magnetic order is undecided, since the lowest states are too close to rank with confidence. One of them has opposed spins and no net moment, and the values are for another. The spins lie 7.2 Å or more apart and hardly couple, so they would be paramagnetic at all but the lowest temperatures.", "This is the lowest state found from seven collinear starts. The list's distances and energies, per U, are from rougher runs with fewer k-points, on the structure relaxed from parallel spins. The gap depends on the order: in r²SCAN+U and on the same k-points, another state, with opposed spins and no net moment, has a gap that is 0.10 eV wider. The list leaves out further states, from +0.2 up.", "The electrons with a U may settle in several states, and this is the lowest that a search found in this cell."]}}